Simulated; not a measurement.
{"formula": "Li4VTe3O12", "space_group": "P2", "property": "electric field gradients and quadrupole couplings", "method": {"name": "r²SCAN", "program": "dft", "known_error": "In our tests on 74 crystals, none a known magnet or with a U, 83 quadrupole couplings lay typically 10% from the measured ones, but small ones can be far off, and in four salts with nearly degenerate d orbitals Fe's Mössbauer splittings were mostly 1.6 to 3 times too large."}, "notes": ["The gradients are for atoms at rest. Vzz is the tensor's principal value of largest size. A coupling is the size of eQVzz/h, for the isotope's tabulated quadrupole moment Q (Stone, IAEA, INDC(NDS)-0833, 2021). A site's number counts its element's sites in the structure's order.", "Spin–orbit coupling is left out, which can move the gradients at and beside Te. In our tests it moved some heavy elements' by next to nothing, and Bi's in Bi₂Se₃ by over half.", "The gradients are those of the magnetic state, whose order, uneven filling of the orbitals or slight distortion can give a site a gradient or an asymmetry that the structure's symmetry forbids. Where it makes a site's atoms differ, the largest is given. An NQR line leaves out the hyperfine field of that order, which would split it.", "The remaining notes are on the crystal's structure and ground state.", "r²SCAN can choose the wrong magnetic order, or give one to a crystal that really has none."], "caution": "Some of these results are doubtful; see the notes after them.", "values": {"sites": {"Li1": {"Vzz_1e21_V_per_m2": -0.085, "asymmetry": 0.68, "isotope": "7Li", "quadrupole_coupling_size_MHz": 0.082, "highest_NQR_line_MHz": 0.044}, "Li2": {"Vzz_1e21_V_per_m2": 0.153, "asymmetry": 0.34, "isotope": "7Li", "quadrupole_coupling_size_MHz": 0.148, "highest_NQR_line_MHz": 0.075}, "Li3": {"Vzz_1e21_V_per_m2": 0.22, "asymmetry": 0.54, "isotope": "7Li", "quadrupole_coupling_size_MHz": 0.21, "highest_NQR_line_MHz": 0.11}, "Li4": {"Vzz_1e21_V_per_m2": -0.22, "asymmetry": 0.6, "isotope": "7Li", "quadrupole_coupling_size_MHz": 0.211, "highest_NQR_line_MHz": 0.112}, "V": {"Vzz_1e21_V_per_m2": 9.61, "asymmetry": 0.3, "Vzz_axis": "at 42° to its shortest bond (to O)", "isotope": "51V", "quadrupole_coupling_size_MHz": 12.1, "highest_NQR_line_MHz": 2.57}, "Te1": {"Vzz_1e21_V_per_m2": 8.13, "asymmetry": 0.29}, "Te2": {"Vzz_1e21_V_per_m2": 4.66, "asymmetry": 0.24}, "Te3": {"Vzz_1e21_V_per_m2": -17.8, "asymmetry": 0.91}, "O1": {"Vzz_1e21_V_per_m2": 7.83, "asymmetry": 0.41, "isotope": "17O", "quadrupole_coupling_size_MHz": 4.85, "highest_NQR_line_MHz": 1.41}, "O2": {"Vzz_1e21_V_per_m2": 8.55, "asymmetry": 0.55, "isotope": "17O", "quadrupole_coupling_size_MHz": 5.29, "highest_NQR_line_MHz": 1.51}, "O3": {"Vzz_1e21_V_per_m2": 12.1, "asymmetry": 0.24, "isotope": "17O", "quadrupole_coupling_size_MHz": 7.47, "highest_NQR_line_MHz": 2.21}, "O4": {"Vzz_1e21_V_per_m2": 12.1, "asymmetry": 0.32, "isotope": "17O", "quadrupole_coupling_size_MHz": 7.52, "highest_NQR_line_MHz": 2.21}, "O5": {"Vzz_1e21_V_per_m2": 10.3, "asymmetry": 0.77, "isotope": "17O", "quadrupole_coupling_size_MHz": 6.39, "highest_NQR_line_MHz": 1.76}, "O6": {"Vzz_1e21_V_per_m2": 11.5, "asymmetry": 0.87, "isotope": "17O", "quadrupole_coupling_size_MHz": 7.09, "highest_NQR_line_MHz": 1.91}}}, "structure": {"cell": {"a": 4.961, "b": 8.752, "c": 5.117, "beta": 94.59}, "sites": [["Li", "1a", 0, 0, 0], ["Li", "1b", 0, 0.3951, 0.5], ["Li", "1c", 0.5, 0.8191, 0], ["Li", "1d", 0.5, 0.5265, 0.5], ["V", "1a", 0, 0.5885, 0], ["Te", "1b", 0, 0.7659, 0.5], ["Te", "1c", 0.5, 0.2943, 0], ["Te", "1d", 0.5, 0.0922, 0.5], ["O", "2e", 0.1947, 0.5963, 0.6845], ["O", "2e", 0.2152, 0.7396, 0.2001], ["O", "2e", 0.2102, 0.9121, 0.6977], ["O", "2e", 0.265, 0.4406, 0.1418], ["O", "2e", 0.282, 0.1357, 0.1454], ["O", "2e", 0.294, 0.2677, 0.6627]], "relaxed_in": "r²SCAN", "starting_structure": "a calculated one from the Alexandria database"}, "ground_state": {"method": "r²SCAN", "program": "dft", "energy_above_hull_meV_per_atom": 71, "magnetic_order": "antiferromagnetic"}, "notes_on_the_results": {"notes": ["By Löwdin's projections, V's d orbitals hold 3.15 electrons, and dxy + dx²−y² − (dxz + dyz)/2 − dz² is +0.61, with z along the axis of Vzz. These counts move charge from anions to cations, so they compare only between sites with like neighbours, and to about 0.03 electron. A positive imbalance makes Vzz more positive, but uneven p orbitals, which aren't counted, often outweigh it.", "Where the asymmetry is near 1, Vzz's sign and axis say little.", "The remaining notes are on the crystal's structure and ground state.", "Another structure of this formula, one from the Materials Project in space group P1, lies 6 meV per atom below the crystal.", "Without a U, the gap in r²SCAN of a compound with moments on an open d shell can be several times too narrow."]}, "run_times": {"this_property": ["r²SCAN single point with electric field gradients (40 atoms, 90 k-points, spin-polarised): 2.1 min on 16 vCPUs (Intel Xeon).", "r²SCAN single point (40 atoms, 90 k-points, spin-polarised): 2.7 min on 16 vCPUs (Intel Xeon).", "Together these used 77 vCPU-minutes."]}}